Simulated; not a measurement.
{"formula": "RbH3Cl4", "space_group": "R-3c", "property": "effective masses", "method": {"name": "r²SCAN without spin–orbit coupling or phonons, as the bare bands' conductivity masses, averaged over each edge's carriers at 300 K", "program": "The DFT code and BoltzTraP2 26.3.1", "known_error": "We have no test on bands as narrow as its holes', whose masses depend strongly on the functional, and whose real carriers often hop as small polarons, while in our tests the electrons' masses of 12 semiconductors were 8% off HSE06's."}, "notes": ["A carrier's mass is the harmonic mean over directions.", "The distance to the next band is the least at one k-point, among the states within 0.1 eV of the edge.", "Coordinates of k are in the reciprocal axes of the conventional cell.", "The remaining notes are on the crystal's structure and ground state.", "The gap of a halide in r²SCAN is typically 25 to 35% too narrow, by our tests."], "caution": "Some of these results are doubtful; see the notes after them.", "structure": {"cell": {"a": 9.808, "c": 13.341}, "sites": [["Rb", "6b", 0, 0, 0], ["H", "18e", 0.2011, 0, 0.25], ["Cl", "6a", 0, 0, 0.25], ["Cl", "18e", 0.3378, 0, 0.25]], "relaxed_in": "r²SCAN", "starting_structure": "a calculated one, made by putting other elements into a structure from the Materials Project or the Crystallography Open Database and relaxing it with the learned potential PET-OMat"}, "values": {"electron_mass_mₑ": 0.47, "electron_masses_by_direction_mₑ": {"in the ab plane": 0.43, "along c": 0.57}, "electron_density_of_states_mass_mₑ": 0.46, "effective_density_of_conduction_states_at_300_K_per_cm3": 7.9e+18, "conduction_bottom_at": "Γ", "distance_to_the_next_conduction_band_eV": 1.14, "hole_mass_mₑ": 12, "hole_masses_by_direction_mₑ": {"in the ab plane": 24, "along c": 6.1}, "hole_density_of_states_mass_mₑ": 22, "effective_density_of_valence_states_at_300_K_per_cm3": 2.5e+21, "valence_top_at": "near k = (0.01, 0, 0.68)", "distance_to_the_next_valence_band_eV": 0.0}, "ground_state": {"method": "r²SCAN", "program": "dft", "energy_above_hull_meV_per_atom": 0, "magnetic_order": "none"}, "notes_on_the_results": {"notes": ["HSE06 puts the valence top at zone-boundary point k = (0, 0.5, 1), so the holes' masses may differ from these."]}, "run_times": {"this_property": ["r²SCAN single point with band energies, 2 runs (16 atoms, 32 k-points): 8 s (bands at 1 k-point) and 13 s (bands at 26 k-points) on 4 vCPUs (Intel Xeon).", "r²SCAN single point with band energies, 4 runs (16 atoms, 32 k-points): from 6 s (bands at 103 k-points) to 18 s (bands at 320 k-points) on 16 vCPUs (Intel Xeon), summing to 53 s.", "BoltzTraP2, band interpolation and Boltzmann transport (16 atoms, 10 bands, 247 irreducible k-points): 5 s on 4 vCPUs (AMD EPYC).", "Together these used 16 vCPU-minutes."]}}